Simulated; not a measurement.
{"formula": "La2Pd4CuGe3", "space_group": "P-4m2", "property": "optical response and colour of a metal", "method": {"name": "r²SCAN", "program": "dft", "known_error": "In our tests on 21 metals, its reflectance near 633 nm missed the measured one by 4 percentage points in the median, but by 19 to 28 in copper, TiN and AuAl₂, and in an earlier test by 38 in VN."}, "notes": ["The spectrum is that of independent particles, without local fields or spin–orbit coupling. The free electrons' damping isn't calculated, but taken as 0.1 eV. The transitions between bands are smeared by 0.1 eV, and their lifetimes, which would smooth peaks and dips, are left out.", "A reflectance is a flat surface's at normal incidence, and the colour is that of its mirror reflection in daylight. They and ε are means over polarisations. The film is free-standing and has that mean ε, and the sunlight is AM1.5G. The sphere is far smaller than the wavelength, and a value for a range is a mean over photon energy. The dip is the lowest clear local minimum from 390 to 750 nm, and its place is only rough.", "r²SCAN misplaces the f levels of La, so the transitions from or to them are unreliable.", "The lowest plasmon is taken as the first energy at which ε₁ rises through zero with an ε₂ under 2, or under 5 if that zero is sharp. The strongest peak of energy loss can lie far higher. Over 8 eV ε₁ often grazes zero, so the plasmon can be many eV wide, and another zero could have counted. Its energy hasn't been tested against measurement."], "values": {"unscreened_plasma_energy_of_free_electrons_eV": 4.22, "least_unscreened_plasma_energy_over_polarisations_eV": 3.46, "polarisation_of_plasmon_and_onset": "across c", "lowest_plasmon_eV": 12.91, "interband_onset_eV": null, "reflectance_percent": {"450 nm": 45, "550 nm": 45, "633 nm": 50, "650 nm": 51}, "permittivity_at_633_nm": {"ε1": -1.5, "ε2": 12}, "dip_in_reflectance": {"wavelength_nm": 550, "reflectance_percent": 45}, "interband_ε2": {"0.5 eV": 76, "0.75 eV": 45, "1 eV": 22, "1.25 eV": 19, "1.5 eV": 16, "2 eV": 12, "3 eV": 7.9, "5 eV": 6.8}, "plasmonic_quality_−ε1/ε2_at_633_nm": 0.12, "colour_CIELAB": {"L*": 74, "a*": 0, "b*": 2, "C*": 2}, "sunlight_absorbed_by_an_opaque_piece_percent": 42, "daylight_through_a_10_nm_film_percent": 34, "width_of_hyperbolic_range_eV": 0.0, "absorption_of_a_small_sphere_in_water_um2_per_um3": {"400 to 700 nm": 23, "700 to 1350 nm": 7.5}, "mean_interband_ε2_from_800_to_2500_nm": 31}, "structure": {"cell": {"a": 4.375, "c": 10.015}, "sites": [["La", "2g", 0, 0.5, 0.258], ["Pd", "1a", 0, 0, 0], ["Pd", "1b", 0.5, 0.5, 0], ["Pd", "2g", 0, 0.5, 0.6245], ["Cu", "1c", 0.5, 0.5, 0.5], ["Ge", "1d", 0, 0, 0.5], ["Ge", "2g", 0, 0.5, 0.8712]], "relaxed_in": "r²SCAN", "starting_structure": "a calculated one from the Alexandria database"}, "ground_state": {"method": "r²SCAN", "program": "dft", "energy_above_hull_meV_per_atom": 7, "magnetic_order": "none"}, "notes_on_the_results": {"notes": ["The free electrons' plasma energy is 4.22 eV (4.6 across c and 3.5 along c). The plasmon is given for light polarised across c, where the crystal conducts best. That polarisation's ε₁ first rises through zero at 1.88 eV, but with an ε₂ of 14 that is too damped to count as a plasmon. The lowest zero that is sharp, or has little loss, is the plasmon at 12.91 eV.", "Up to 8 eV, the mean ε₂ of the transitions between bands has a local peak of 9.8 at 3.9 eV. For light polarised across c, the ε₂ of the transitions between bands is already over 1 at 0.3 eV, the lowest energy that is looked at, so no onset is given. A clear window, in which it stays under 1 just above the plasmon, is looked for only where the plasmon lies under 5 eV.", "At 633 nm, by axis, ε is 0.19 + 14i across c and −4.9 + 9.4i along c. Depending on the polarisation, it reflects 47% across c and 55% along c, a contrast of 8 points.", "The absorption of a small sphere of it in water has no strong, clear peak between 0.5 and 5 eV, but rises to 65 μm² per μm³ by 5 eV. The sphere's plasmon needs ε₁ near −3.5 and a small ε₂.", "From 5.21 eV to 6.13 eV, ε₁ is negative for one polarisation and positive for another, and that is the widest of several such stretches. But to count as hyperbolic it has to be larger in size than ε₂ in both, and no such range is 0.05 eV wide. Within that stretch it comes nearest at 5.89 eV, where ε is 0.46 + 6.1i across c and −0.43 + 5.4i along c."]}, "run_times": {"this_property": ["r²SCAN single point with independent-particle optics (10 atoms, 294 k-points, 147-point k-mesh for the optics, 181 bands, k·p interpolation between the k-points): 67 s on 4 vCPUs (AMD EPYC)."]}}